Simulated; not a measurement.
{"formula": "C10H8AgN3O2", "space_group": "P2/c", "property": "Seebeck coefficient against doping and temperature", "of": {"carriers": "holes"}, "method": {"name": "Boltzmann equation at a constant relaxation time, on r²SCAN's bands with spin–orbit coupling and without rVV10", "program": "The DFT code and BoltzTraP2 26.3.1", "known_error": "In our only tests with gaps over 1 eV in r²SCAN, on three oxides and TiCoSb, whose gaps reach 2.2 eV, it fell short of all 14 measured coefficients, typically by a third. Our checks add no k-points between the lines that a note describes, so a value can occasionally be off by several times what they show, above all where many bands cross near an edge, as in a supercell."}, "notes": ["Each mass is that of one parabolic band with as many holes and the same conductivity or Seebeck coefficient. Those are of the holes alone, and count the undoped crystal's own among them.", "While one sign of carrier conducts, the coefficient depends on how the relaxation time changes with energy, and not on its length. The second set of values has scattering in proportion to the density of states, which in doped crystals missed measurements by more, nearly always falling short, and sometimes had the wrong sign.", "The highest power factor is sought among the dopings of 10¹⁷ to 10²¹ per cm³ that give the coefficient the carriers' own sign, and leave the Fermi level within 0.5 eV of the gap.", "Doping only moves the Fermi level in the static crystal's bands, which is crude at 10²¹ per cm³. Phonon drag and polarons are left out, and whether the crystal can be so doped or so heated isn't calculated.", "The remaining notes are on the crystal's structure and ground state.", "r²SCAN+rVV10 puts Cu's and Ag's filled d levels too high, so such a compound's gap is typically 0.6 to 1.1 eV too narrow, and can close."], "caution": "Some of these results are doubtful; see the notes after them.", "structure": {"cell": {"a": 7.337, "b": 5.896, "c": 11.47, "beta": 108.52}, "sites": [["Ag", "2e", 0, -0.0019, 0.25], ["C", "4g", 0.203, 0.1611, 0.5165], ["C", "4g", 0.3008, 0.2002, 0.9903], ["C", "4g", 0.3212, 0.1676, 0.6376], ["C", "4g", 0.4229, 0.2086, 0.1102], ["C", "4g", 0.4354, 0.0208, 0.1862], ["O", "4g", 0.1419, 0.4092, 0.2448], ["N", "2e", 0, 0.5224, 0.25], ["N", "4g", 0.1922, 0.0187, 0.9434], ["H", "4g", 0.1111, 0.3036, 0.4759], ["H", "4g", 0.2882, 0.3424, 0.9281], ["H", "4g", 0.3186, 0.3163, 0.6929], ["H", "4g", 0.5122, 0.3562, 0.1435]], "relaxed_in": "r²SCAN+rVV10", "starting_structure": "a measured one from the Crystallography Open Database"}, "values": {"net_doping_per_cm3": [1e+18, 1e+19, 1e+20, 1e+21], "seebeck_coefficient_microvolt_per_K": {"300 K": [681, 482, 286, 103], "600 K": [740, 542, 344, 145], "900 K": [410, 554, 369, 166]}, "seebeck_coefficient_with_scattering_by_density_of_states_microvolt_per_K": {"300 K": [655, 458, 266, 121], "600 K": [759, 562, 365, 178], "900 K": [515, 589, 401, 202]}, "seebeck_coefficient_by_axis_microvolt_per_K": {"best conducting": {"300 K": [686, 488, 292, 107], "600 K": [745, 547, 348, 148], "900 K": [628, 566, 372, 168]}, "second": {"300 K": [624, 425, 227, 18], "600 K": [650, 463, 263, 45], "900 K": [null, 273, 278, 63]}, "third": {"300 K": [590, 392, 191, null], "600 K": [613, 437, 236, null], "900 K": [-687, null, 255, null]}}, "conductivity_over_relaxation_time_1e18_per_ohm_m_s": {"300 K": [0.012, 0.12, 1.2, 12], "600 K": [0.012, 0.12, 1.2, 11], "900 K": [0.026, 0.12, 1.1, 11]}, "conductivity_over_relaxation_time_by_axis_1e18_per_ohm_m_s": {"best conducting": {"300 K": [0.034, 0.34, 3.4, 33], "600 K": [0.033, 0.33, 3.3, 33], "900 K": [0.064, 0.33, 3.3, 32]}, "second": {"300 K": [0.0028, 0.028, 0.26, 1.3], "600 K": [0.0015, 0.015, 0.14, 0.85], "900 K": [null, 0.012, 0.094, 0.61]}, "third": {"300 K": [0.00047, 0.0047, 0.041, null], "600 K": [0.0002, 0.002, 0.018, null], "900 K": [0.0028, 0.0017, 0.011, null]}}, "undoped_seebeck_coefficient_microvolt_per_K": {"600 K": 268, "900 K": null}, "undoped_seebeck_coefficient_with_scattering_by_density_of_states_microvolt_per_K": {"600 K": 368, "900 K": 353}, "undoped_seebeck_coefficient_by_axis_microvolt_per_K": {"best conducting": {"600 K": 752, "900 K": 571}, "second": {"600 K": -836, "900 K": null}, "third": {"600 K": -950, "900 K": -712}}, "undoped_conductivity_over_relaxation_time_1e18_per_ohm_m_s": {"600 K": 0.00049, "900 K": 0.022}, "undoped_conductivity_over_relaxation_time_by_axis_1e18_per_ohm_m_s": {"best conducting": {"600 K": 0.001, "900 K": 0.047}, "second": {"600 K": 0.00035, "900 K": null}, "third": {"600 K": 8.8e-05, "900 K": 0.004}}, "undoped_carriers_of_each_sign_per_cm3": {"600 K": 2.6e+16, "900 K": 1.3e+18}, "fermi_level_below_the_valence_band_top_eV": {"300 K": [-0.14, -0.08, -0.02, 0.07], "600 K": [-0.33, -0.21, -0.09, 0.06], "900 K": [-0.49, -0.36, -0.18, 0.04]}, "conductivity_mass_in_electron_masses": {"300 K": [2.3, 2.3, 2.3, 2.4], "600 K": [2.4, 2.4, 2.4, 2.5], "900 K": [2.5, 2.5, 2.5, 2.6]}, "seebeck_mass_in_electron_masses": {"300 K": [4.3, 4.3, 4.2, 3.7], "600 K": [3.4, 3.4, 3.4, 2.9], "900 K": [2.8, 2.7, 2.7, 2.4]}, "highest_power_factor_over_relaxation_time_1e10_W_per_m_K2_s": {"300 K": 14, "600 K": 25, "900 K": 31}, "doping_at_that_power_factor_per_cm3": {"300 K": 5e+20, "600 K": 7e+20, "900 K": 8e+20}, "seebeck_coefficient_at_that_power_factor_microvolt_per_K": {"300 K": 161, "600 K": 178, "900 K": 184}, "gap_of_these_bands_eV": 1.04}, "ground_state": {"method": "r²SCAN+rVV10", "program": "dft", "energy_above_hull_meV_per_atom": 364, "magnetic_order": "none"}, "notes_on_the_results": {"notes": ["The undoped crystal's own electrons and holes change the coefficient by 10 μV/K or more up to 10¹⁹ per cm³ at 900 K, and the second set's often at heavier doping and lower temperature too. Those values hang on the gap, and on giving electrons and holes the same relaxation time. r²SCAN usually makes a gap too narrow. HSE06 gives these bands a gap of 2.16 eV.", "The bands have a gap of 1.04 eV, against a gap of 1.05 eV without spin–orbit coupling.", "Within 0.3 eV of their top, the valence bands have maxima at the zone-boundary point k = (0.5, 0, 0) (one valley). Here k is in the reciprocal axes of the conventional cell. Valleys with a barrier of under 15 meV between them count as one. Where two bands cross, the interpolation can make the crossing look like a valley.", "The sums count the calculated bands' states within 1.2 eV of the band edges, with BoltzTraP2's limit on the Fermi function's argument (fd._FD_XMAX) set to 60. For the second set, our script finds the mean squared velocity at each energy in bins of 0.005 meV, on up to eight randomly shifted k-meshes.", "BoltzTraP2 interpolated the bands from 519 k-points that symmetry leaves distinct, and misses further points near the edges by about 1 meV. The crystal's lattice planes lie up to 10.9 Å apart, so each k-point near a band edge was put on a line of 12 across the zone, at right angles to those planes. As a check, the sums were repeated with lines of half as many, and with a Fourier series that is smoother from one line to the next, each time with other random shifts. That changes the given tables of Seebeck coefficients and conductivities by 5% or less, with a coefficient's size taken as at least 86 μV/K and at most 500. Any that it changes by over 5%, or doesn't give, is null, as is an axis's coefficient wherever its conductivity is. So is any mass or power factor that rests on one, or itself changes by over 10%, or whose best doping isn't settled.", "The undoped values hang on the gap, and the coefficient above all on the assumption that electrons and holes have the same relaxation time. At 600 K they hold only for a perfect crystal, since a real one's defects can outnumber so few carriers. At 300 K so few carriers cross the gap that they aren't given.", "The values without an axis are for grains of all orientations side by side. In so low a symmetry the axes are the conductivity's principal ones, which are found anew at each doping and temperature. It can conduct under 5% as well along the second and along the third as it does at best, so the coefficient there is of little use, and a few carriers of the other sign can set it.", "The remaining notes are on the crystal's structure and ground state.", "Its volume ends 5% smaller than in the measured structure from which it began. The calculation leaves out thermal and zero-point expansion."]}, "run_times": {"this_property": ["r²SCAN single point, 2 runs (48 atoms): 7 s (24 k-points) and 15 s (96 k-points) on 16 vCPUs (AMD EPYC).", "r²SCAN single point with band energies, 2 runs (48 atoms, 24 k-points): 13 s (bands at 41 k-points) and 14 s (bands at 63 k-points) on 16 vCPUs (AMD EPYC).", "r²SCAN+SOC single point with band energies, 3 runs (48 atoms, 24 k-points): from 23 s (bands at 17 k-points) to 90 s (bands at 175 k-points) on 16 vCPUs (AMD EPYC), summing to 2.4 min.", "r²SCAN+SOC single point with band energies, 2 runs (48 atoms, 24 k-points, bands at 170 k-points): 2.5 to 3.8 min each on 16 vCPUs (Intel Xeon).", "BoltzTraP2, band interpolation and Boltzmann transport, 3 runs (48 atoms, 8 bands): from 7 s (519 irreducible k-points) to 11 s (315 irreducible k-points) on 4 vCPUs (AMD EPYC), summing to 27 s.", "BoltzTraP2, band interpolation and search for valleys (48 atoms, 8 bands, 185 irreducible k-points): 2 s on 4 vCPUs (Intel Xeon).", "Together these used 2.6 vCPU-hours."]}}